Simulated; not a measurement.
{"formula": "Rh2Zn5", "space_group": "R-3m", "property": "a calculation that gave no result", "of": {"calculation": "a search for hops in a learned potential", "settings": {"ion": "Zn", "by": "interstitial"}}, "method": {"name": "a search for hops in a learned potential, for the crystal as relaxed in r²SCAN", "program": "UPET 0.3.1, and the DFT code"}, "structure": {"cell": {"a": 4.21, "c": 18.726}, "sites": [["Rh", "6c", 0, 0, 0.2783], ["Zn", "3a", 0, 0, 0], ["Zn", "6c", 0, 0, 0.1387], ["Zn", "6c", 0, 0, 0.4184]], "relaxed_in": "r²SCAN", "starting_structure": "a calculated one from the Alexandria database"}, "ground_state": {"method": "r²SCAN", "program": "dft", "energy_above_hull_meV_per_atom": 49, "magnetic_order": "none"}, "notes_on_the_results": {"notes": ["No barrier is given for interstitial Zn, since the search in the learned potential failed to reach the saddle of a hop that may decide the barrier, and a second search, in PET-OMat, gave no sound path either. So DFT had no sound path to calculate. The search ran in the learned potential PET-MAD, in a supercell of 112 atoms that repeats every 11.6 Å, with the crystal's lattice held. The interstitial and its saddles were then relaxed again in a cell of 224 atoms (15.8 Å), whose energies are given. The interstitial can rest in several forms. Form A is spread out, with 3 Zn atoms off their sites in place of 2, whose sites span 2.65 Å. Form B, which is 0.81 eV higher, is spread out, with 3 Zn atoms off their sites in place of 2, whose sites span 5.12 Å. Form C, which is 0.81 eV higher, is spread out, with 4 Zn atoms off their sites in place of 3, whose sites span 6.73 Å. Energies are counted from the interstitial's lowest form. The interstitial's lowest hops are one from form A to form A, in which 4 atoms move together, by 1.23, 1.22, 1.03 and 1.03 Å, with its saddle at 0.03 eV; one from form A to form A, in which 5 atoms move, but not in step, by 2.35, 1.30, 1.30, 1.03 and 1.03 Å, at 0.17 eV in the smaller cell; one from form A to form A, in which 5 atoms move together, by 1.68, 1.35, 1.30, 1.07 and 1.03 Å, at 0.18 eV in the smaller cell; one from form B to form B, in which 2 atoms move together, by 0.96 and 0.96 Å, at 0.81 eV in the smaller cell; one from form C to form C, in which 7 atoms move, but not in step, by 2.78, 1.11, 1.11, 0.79, 0.79, 0.79 and 0.79 Å, at 0.87 eV. A saddle that is given only for the smaller cell couldn't be followed into the larger. Of 40 candidate hops, 29 were followed to a saddle, and 5 of those proved to be several hops in a row. The search dropped 1 of the 40 beforehand, for lying over about 5 eV halfway or for sliding to another resting place. As the potential relaxes them, without DFT, the hops that it followed to a saddle cross the crystal in the ab plane at 0.03 eV, which is at best an upper limit. That figure doesn't count as a value. Halfway along, and roughly relaxed by the potential in the smaller cell, one hop whose saddle wasn't reached lies at 0.14 eV. The search broke down there, so that is no result. The search was then repeated with PET-OMat as the potential. As the potential relaxes them, without DFT, the hops that it followed to a saddle cross the crystal in the ab plane at 0.07 eV, which is at best an upper limit. That figure doesn't count as a value. Halfway along, and roughly relaxed by the potential in the smaller cell, one hop whose saddle wasn't reached lies at 0.14 eV. The search broke down there, so that is no result. Every barrier, place, length and energy here, but the perfect crystal's, comes from structures that the learned potential relaxed and DFT didn't. Fixed settings of the search for hops, unless a run says otherwise: BFGS relaxes the defect's forms to 0.015 eV/Å or for 150 steps, whichever comes first. Each hop is first relaxed halfway along, in up to 5 of the roomiest ways past the atoms in between. Only hops that may bear on a barrier, and a few more, get a band, by one of those ways. Another way gets one only if its middle lies below that band's top, so a lower way can be missed. A band starts with 5 to 9 images between its ends, and has springs of 1 eV/Å² and the improved tangent. FIRE moves it to 0.3 eV/Å or for 25 steps, and then, with its top image climbing and looser limits for the others, to 0.04 eV/Å or for 80 steps. A band that passes a resting place is split there. A top image that hasn't settled is then moved on its own, by BFGS. A hop is given up if its ends relax to other places, if over 0.12 eV/Å is left on its top image, or if an atom jumps over 2.2 Å between images. In a larger cell BFGS relaxes each form and saddle to 0.01 eV/Å or for 110 steps, with a saddle kept from moving along its unstable mode, or along its band if none is found. It counts as lost there if its fastest atom's distance to one of its 4 nearest neighbours changes by over 0.3 Å. Any band still running 120 minutes into the search is stopped, and so is any relaxation at 180 minutes. Fixed settings of the denser bands in PET-MAD: up to 12 hops that still have no saddle, and may decide the easiest path or the barrier that was asked for, get such bands from two starts, and keep the lower. Those have 7 to 35 images between their ends, whatever number the run has set, and springs of 5 eV/Å². FIRE moves them whole for up to 250 steps, and only then do their top images climb, by BFGS. They are given up 220 minutes into the search, and in this potential the search's other two limits on time are 180 minutes longer than usual. Within one search, any second potential only recalculates the energies, with no atom moved, and its figures aren't given here.", "The remaining notes are on the crystal's structure and ground state.", "The crystal's relaxation began in space group C2/c with 14 atoms in the primitive cell, and ended within 0.03 Å of the higher symmetry of space group R-3m.", "The crystal lies 49 meV per atom above another structure of this formula, one built by analogy with a form of Rh₂Cd₅, in space group Pbam."]}, "run_times": {"this_calculation": ["The learned potential PET-MAD, relaxations and nudged elastic bands for an interstitial's hops, then single points of the smaller cell in PET-OMat (113 atoms, at least 29 paths, minima and saddles relaxed again with 225 atoms): 80 min on 16 vCPUs (AMD EPYC).", "The learned potential PET-OMat, relaxations and nudged elastic bands for an interstitial's hops, then single points of the smaller cell in PET-MAD (113 atoms, at least 18 paths, minima and saddles relaxed again with 225 atoms): 26 min on 16 vCPUs (Intel Xeon).", "Together these used 28 vCPU-hours."]}}